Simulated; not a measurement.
{"formula": "C12H8Cl2N2O4S", "space_group": "P-1", "property": "orbital make-up of the electronic states", "method": {"name": "r²SCAN+rVV10, with Löwdin's projections of the states", "program": "our DFT code", "known_error": "In our tests on 61 crystals, our DFT code and VASP agreed within 0.05 eV on a centre and 1 point on a share nine times in ten, but another choice of orbitals often changes a share by 10 to 60% of itself, and typically moves a centre by 0.1 eV, or by 0.3 for an early metal's d and 0.7 for a metal's p."}, "notes": ["Our DFT code projects the states on free atoms' orbitals, made orthogonal by Löwdin's method, and our own script averages over energy, so counts and shares are approximate.", "A shell's centre is the mean energy of the middle 80% of its filled states, over all its element's atoms, and its marks are the means around their 10% and 90% points. Its count includes its share of the bonds, so a formally empty shell has one too.", "Energies are from the valence-band top, and states are counted down to −12 eV. A shell may have gaps between its marks, so its centre is a mean and needn't be a level. Weight in a distant band can pull a mark far out, and the centre too.", "The shares of the highest filled and the lowest empty state are means over any states that are degenerate with them. Those within 0.3 eV can differ, since a flatter band nearby can outweigh that state.", "The rest of the states lies in shells that aren't named, such as most elements' outer s, or in no orbital, as between the atoms.", "The remaining notes are on the crystal's structure and ground state.", "In a crystal of molecules, the gap in r²SCAN+rVV10 was typically 35 to 45% narrower than by G₀W₀ in our tests."], "caution": "Some of these results are doubtful; see the notes after them.", "structure": {"cell": {"a": 7.993, "b": 8.265, "c": 10.519, "alpha": 76.4, "beta": 90.26, "gamma": 86.92}, "sites": [["C", "2i", 0.0189, 0.2269, 0.2026], ["C", "2i", 0.042, 0.9318, 0.7738], ["C", "2i", 0.0364, 0.9454, 0.1738], ["C", "2i", 0.1606, 0.2633, 0.1271], ["C", "2i", 0.1765, 0.9799, 0.0969], ["C", "2i", 0.2372, 0.1376, 0.0752], ["C", "2i", 0.2894, 0.4371, 0.3997], ["C", "2i", 0.3144, 0.3614, 0.5313], ["C", "2i", 0.4063, 0.3997, 0.3115], ["C", "2i", 0.4514, 0.2527, 0.578], ["C", "2i", 0.4349, 0.7805, 0.5132], ["C", "2i", 0.4558, 0.7107, 0.6459], ["H", "2i", -0.0113, 0.8225, 0.1914], ["H", "2i", 0.045, 0.675, 0.7608], ["H", "2i", 0.152, 0.9595, 0.7145], ["H", "2i", 0.1849, 0.5261, 0.3672], ["H", "2i", 0.2397, 0.8863, 0.0547], ["H", "2i", 0.3664, 0.7385, 0.7158], ["H", "2i", 0.47, 0.1986, 0.6815], ["H", "2i", 0.4985, 0.458, 0.1261], ["O", "2i", 0.0918, 0.5694, 0.1333], ["O", "2i", 0.2746, 0.5155, 0.9553], ["O", "2i", 0.3908, 0.1138, 0.8961], ["O", "2i", 0.5031, 0.2306, 0.0371], ["N", "2i", 0.3875, 0.1647, 0.9963], ["N", "2i", 0.3938, 0.4775, 0.1768], ["S", "2i", 0.2238, 0.4723, 0.0895], ["Cl", "2i", 0.1729, 0.4095, 0.6433], ["Cl", "2i", 0.2597, 0.9117, 0.4586]], "relaxed_in": "r²SCAN+rVV10", "starting_structure": "a measured one from the Crystallography Open Database"}, "values": {"filled_shells": {"C 2p": {"electrons_per_atom": 2.7, "centre_eV": -4.83, "lower_mark_eV": -9.5, "upper_mark_eV": -0.9}, "H 1s": {"electrons_per_atom": 0.6, "centre_eV": -5.95, "lower_mark_eV": -9.8, "upper_mark_eV": -3.6}, "O 2p": {"electrons_per_atom": 4.6, "centre_eV": -3.8, "lower_mark_eV": -8.2, "upper_mark_eV": -1.8}, "N 2p": {"electrons_per_atom": 2.9, "centre_eV": -6.43, "lower_mark_eV": -10.2, "upper_mark_eV": -1.2}, "S 3p": {"electrons_per_atom": 1.6, "centre_eV": -7.68, "lower_mark_eV": -10.9, "upper_mark_eV": -4.4}, "Cl 3p": {"electrons_per_atom": 5.1, "centre_eV": -2.94, "lower_mark_eV": -6.2, "upper_mark_eV": -1.2}}, "shares_within_0.3_eV_of_the_valence_band_top_percent": {"C 2p": 66, "Cl 3p": 17, "N 2p": 13, "O 2p": 2, "S 3p": 1, "the rest": 2}, "shares_within_0.3_eV_of_the_conduction_band_bottom_percent": {"O 2p": 46, "N 2p": 30, "C 2p": 21, "the rest": 3}, "shares_of_the_highest_filled_state_percent": {"C 2p": 69, "N 2p": 15, "Cl 3p": 12, "O 2p": 2, "S 3p": 1, "the rest": 2}, "shares_of_the_lowest_empty_state_percent": {"O 2p": 44, "N 2p": 30, "C 2p": 21, "S 3p": 1, "the rest": 3}}, "ground_state": {"method": "r²SCAN+rVV10", "program": "our DFT code", "energy_above_hull_meV_per_atom": 424, "magnetic_order": "none"}, "notes_on_the_results": {"notes": ["What a shell has below the lowest energy that is counted, as in the 2s bands of N, O and F, is left out, so its count can be short. That limit may run through a band here, so the marks and centres of N 2p and S 3p may depend on it.", "The remaining notes are on the crystal's structure and ground state.", "Its volume ends 6% smaller than in the measured structure from which it began. The calculation leaves out thermal and zero-point expansion."]}, "run_times": {"this_property": ["Our DFT code, r²SCAN+rVV10 single point with density of states (58 atoms, 36 k-points, 294-point k-mesh for the density of states): 2.7 min on 16 vCPUs (AMD EPYC)."]}}